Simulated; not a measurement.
{"formula": "HfGeF6", "space_group": "Fm-3m", "property": "band gap under pressure", "method": {"name": "r²SCAN, from cells of slightly less and more volume with the shape and atoms relaxed, at 0 K", "program": "dft", "known_error": "In our tests of r²SCAN on nine mostly stiff crystals without moments, the gap's dE/d ln V was on average 1.0 eV from the measured one and its dE/dP 7 meV per GPa, though a soft crystal's error per GPa can be many times that."}, "notes": ["The slopes leave out spin–orbit coupling, which can change them.", "The remaining notes are on the crystal's structure and ground state.", "The gap of a halide in r²SCAN is typically 25 to 35% too narrow, by our tests."], "values": {"gap_slope_with_pressure_meV_per_GPa": -84.9, "gap_slope_with_log_volume_eV": 5.51, "least_direct_gap_slope_with_log_volume_eV": 5.51, "hydrostatic_bulk_modulus_GPa": 64.9}, "structure": {"cell": {"a": 8.48}, "sites": [["Hf", "4a", 0, 0, 0], ["Ge", "4b", 0.5, 0.5, 0.5], ["F", "24e", 0.2363, 0, 0]], "relaxed_in": "r²SCAN", "starting_structure": "a calculated one, made by putting other elements into a structure from the Materials Project or the Crystallography Open Database and relaxing it with the learned potential PET-OMat"}, "ground_state": {"method": "r²SCAN", "program": "dft", "energy_above_hull_meV_per_atom": 116, "band_gap_eV": 5.26, "band_gap_with_spin_orbit_eV": 5.21, "magnetic_order": "none"}, "notes_on_the_results": {"notes": ["With 2% less and more volume (steps of 0.02 in ln V), and the shape and atoms relaxed, the pressure changes by +1.37 and −1.23 GPa, which is a bulk modulus of 64.9 GPa.", "The r²SCAN gap changes by −117 meV when squeezed and by +104 meV when stretched, so dE/d ln V is 5.51 eV and dE/dP is −84.9 meV per GPa.", "The gap stays direct, so the least direct gap has nearly the same slope."]}, "run_times": {"this_property": ["r²SCAN relaxation in a fixed cell, 3 runs (8 atoms, 7×7×7 k-mesh): from 8 s (1 step) to 13 s (3 steps) on 4 vCPUs (AMD EPYC), summing to 34 s.", "r²SCAN single point with band energies, 3 runs (8 atoms, 4×4×4 k-mesh, bands at 23 k-points): 6 to 11 s each on 4 vCPUs (AMD EPYC), summing to 27 s.", "Together these used 4.1 vCPU-minutes."]}}